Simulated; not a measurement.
{"formula": "SrPdCuAl5", "space_group": "Imm2", "property": "Bader charges", "method": {"name": "r²SCAN, with Bader's analysis of the density", "program": "our DFT code", "known_error": "In our tests on over 100 crystals, our DFT code's and VASP's mean charges of an element differed by 0.01 e in the median, and by about 0.3 e at most, in perchlorates, where our DFT code's match a calculation with all the electrons."}, "notes": ["Sites are numbered by element in the order of the structure's list, and are given only where an element's atoms differ by 0.05 e or more.", "A Bader charge is not an oxidation state: in a salt it's usually smaller, and in an alloy it also counts how the atoms share the space.", "Our own script averages the atoms' charges, and gives any maximum of the density on a bond between two like atoms of a non-metal or metalloid to those atoms.", "Electrons between the atoms, as in an electride, count as an atom's unless the density has a maximum there."], "values": {"mean_charges_e": {"Sr": 1.35, "Pd": -3.52, "Cu": -2.71, "Al": 0.98}, "charges_of_unlike_sites_e": {"Al1": 1.09, "Al2": 0.87, "Al3": 1.03}, "mean_basin_volumes_Å3": {"Sr": 18.8, "Pd": 34.1, "Cu": 27.4, "Al": 13.3}}, "structure": {"cell": {"a": 4.067, "b": 7.318, "c": 9.878}, "sites": [["Sr", "2a", 0, 0, 0], ["Pd", "2b", 0, 0.5, 0.2353], ["Cu", "2b", 0, 0.5, 0.7535], ["Al", "2b", 0, 0.5, 0.9919], ["Al", "4d", 0, 0.1846, 0.3417], ["Al", "4d", 0, 0.1886, 0.6521]], "relaxed_in": "r²SCAN", "starting_structure": "a calculated one from the Open Quantum Materials Database"}, "ground_state": {"method": "r²SCAN", "program": "our DFT code", "energy_above_hull_meV_per_atom": 0, "magnetic_order": "none"}, "run_times": {"this_property": ["Our DFT code, r²SCAN single point with Bader charges (8 atoms, 576 k-points): 31 s on 4 vCPUs (AMD EPYC)."]}}